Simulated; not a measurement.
{"formula": "SrMgIn2Ga", "space_group": "I-4m2", "property": "Bader charges", "method": {"name": "r²SCAN, with Bader's analysis of the density", "program": "our DFT code", "known_error": "In our tests on over 100 crystals, our DFT code's and VASP's mean charges of an element differed by 0.01 e in the median, and by about 0.3 e at most, in perchlorates, where our DFT code's match a calculation with all the electrons."}, "notes": ["A Bader charge is not an oxidation state: in a salt it's usually smaller, and in an alloy it also counts how the atoms share the space.", "Our own script averages the atoms' charges, and gives any maximum of the density on a bond between two like atoms of a non-metal or metalloid to those atoms.", "Electrons between the atoms, as in an electride, count as an atom's unless the density has a maximum there."], "structure": {"cell": {"a": 4.59, "c": 12.422}, "sites": [["Sr", "2a", 0, 0, 0], ["Mg", "2c", 0, 0.5, 0.25], ["In", "4e", 0, 0, 0.3854], ["Ga", "2d", 0, 0.5, 0.75]], "relaxed_in": "r²SCAN", "starting_structure": "a calculated one from the Alexandria database"}, "values": {"mean_charges_e": {"Sr": 1.38, "Mg": 1.43, "In": -1.14, "Ga": -0.53}, "mean_basin_volumes_Å3": {"Sr": 21.6, "Mg": 8.3, "In": 36.8, "Ga": 27.3}}, "ground_state": {"method": "r²SCAN", "program": "our DFT code", "energy_above_hull_meV_per_atom": 49, "magnetic_order": "none"}, "run_times": {"this_property": ["Our DFT code, r²SCAN single point with Bader charges (5 atoms, 800 k-points): 18 s on 4 vCPUs (AMD EPYC)."]}}